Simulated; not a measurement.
{"formula": "Sc2TiIr3", "space_group": "Cmmm", "property": "Bader charges", "method": {"name": "r²SCAN, with Bader's analysis of the density", "program": "our DFT code", "known_error": "In our tests on over 100 crystals, our DFT code's and VASP's mean charges of an element differed by 0.01 e in the median, and by about 0.3 e at most, in perchlorates, where our DFT code's match a calculation with all the electrons."}, "notes": ["Sites are numbered by element in the order of the structure's list, and are given only where an element's atoms differ by 0.05 e or more.", "A Bader charge is not an oxidation state: in a salt it's usually smaller, and in an alloy it also counts how the atoms share the space.", "Our own script averages the atoms' charges, and gives any maximum of the density on a bond between two like atoms of a non-metal or metalloid to those atoms.", "Electrons between the atoms, as in an electride, count as an atom's unless the density has a maximum there.", "The values leave out spin–orbit coupling."], "values": {"mean_charges_e": {"Sc": 1.62, "Ti": 1.61, "Ir": -1.62}, "charges_of_unlike_sites_e": {"Ir1": -1.49, "Ir2": -1.68}, "mean_basin_volumes_Å3": {"Sc": 9.5, "Ti": 8.9, "Ir": 22.9}}, "structure": {"cell": {"a": 4.575, "b": 13.762, "c": 3.07}, "sites": [["Sc", "4i", 0, 0.3319, 0], ["Ti", "2a", 0, 0, 0], ["Ir", "2c", 0.5, 0, 0.5], ["Ir", "4j", 0, 0.1549, 0.5]], "relaxed_in": "r²SCAN", "starting_structure": "a calculated one from the Alexandria database"}, "ground_state": {"method": "r²SCAN", "program": "our DFT code", "energy_above_hull_meV_per_atom": 38, "magnetic_order": "none"}, "notes_on_the_results": {"notes": ["The remaining notes are on the crystal's structure and ground state.", "Another structure of this formula, one built by analogy with a form of Sc₂HfIr₃, in space group P4/mmm, lies 21 meV per atom below the crystal."]}, "run_times": {"this_property": ["Our DFT code, r²SCAN single point with Bader charges (6 atoms, 936 k-points): 31 s on 4 vCPUs (Intel Xeon)."]}}